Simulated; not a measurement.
{"material": "amorphous Si₂Tb₂O₇ on GaN", "family": "amorphous insulators on GaN and silicon carbide", "design": {"channel": "GaN", "host": "Si", "guest": "Tb", "share": 0.5, "nitrogen": 0}, "what": "one periodic stack of amorphous Si₂Tb₂O₇ and GaN(0001), with two interfaces", "formula": "Ga120Tb20H18N120O79Si20", "method": "Quenched from the melt with the learned potential PET-MAD, and partly relaxed in r²SCAN (our DFT code) with the channel's inner planes held. The barriers use this stack's line-up, HSE06 edges for the channel, and dielectric-dependent PBE0 edges for the vibrating glass. The channel is two mirrored halves, whose backs are capped with hydrogen and face each other across a gap.", "check_against_measurements": {"summary": "Barriers for holes were compared with 18 photoemission values from three groups, mostly of simple oxides on GaN. A change of insulator within one group's values was 0.63 eV off, against 1.03 eV for predicting no change, but among the metal oxides alone it was hardly better than predicting no change. Barriers for electrons failed the same check (1.6 eV off, no better than no change), and oxynitrides, the interface's own dipole and the other properties are unchecked.", "properties": {"barrier for holes": {"bar": "missed, with an error in a change of 0.63 eV, where 0.5 was allowed and predicting no change gives 1.03", "least_change_taken_as_resolved": "0.65 eV"}}, "failed": {"barrier for electrons": "an error in a change of 1.63 eV, against a bar of 0.50 and 1.60 for predicting no change"}}, "known_limit": "Against 12 measured cases on GaN and SiC, ten of this method's conduction edges were within about 0.8 eV, as often high as low. MgO's was about 3 eV too low, and that of an oxide of Al and Ti 1.5 eV too high. So a change in the barrier for electrons between insulators was no better than predicting none. Where our DFT code holds a lanthanide's 4f shell in the core, it uses pslibrary's PAW files with an added f projector. That projector was set by agreement with VASP, so a repeat in VASP isn't wholly independent.", "caveats": ["The learned potential treated Tb as Y. DFT has Tb with its 4f shell in the core, so the edges leave out any 4f levels.", "By our own rule, a cell is partly crystallised if its cations' strongest Bragg peak is over half a perfect crystal's. Glassy ones have 0.15 to 0.4 of it, and some lie between.", "The hybrid's gaps of these glasses can miss those of real films by about 2 eV either way. Silica's is 9.9 eV against a measured 8.9 (Afanas'ev and Stesmans, 2000), and MgO's barriers on GaN are 2.3 eV for holes and 0.1 for electrons, against a measured 1.2 and 2.8 (Supardan and colleagues, 2019)."], "against_photoemission": "This very pair wasn't compared. In the check's SiO₂ on GaN, the barrier for holes is within 0.1 eV of the median of 2 series of measurements (whose values span 1.2 eV). This design may miss by another amount.", "quench_ps": 13.8, "partly_crystallised": false, "strongest_bragg_peak_of_the_cations": 0.205, "barriers_ev": {"electrons": 3.131, "holes": 0.958}, "r2scan_gap_at_one_k_point_ev": 1.743, "largest_force_left_ev_angstrom": 0.12, "structure_from_learned_potential": {"lattice_angstrom": [[9.567, 5.524, 0.0], [-9.567, 5.524, 0.0], [0.0, 0.0, 46.176]], "sites_fractional": [["Ga", 0.0029, 0.5053, 0.6082], ["Ga", 0.1648, 0.8366, 0.6043], ["Ga", 0.9963, 0.0121, 0.6077], ["Ga", 0.1644, 0.3384, 0.604], ["Ga", 0.3381, 0.6706, 0.6091], ["Ga", 0.3295, 0.1676, 0.6068], ["Ga", 0.4945, 0.4988, 0.6095], ["Ga", 0.6684, 0.8361, 0.6063], ["Ga", 0.4925, 0.001, 0.6062], ["Ga", 0.6644, 0.3349, 0.6126], ["Ga", 0.8372, 0.6705, 0.6094], ["Ga", 0.8265, 0.1696, 0.6044], ["N", 0.1713, 0.6714, 0.5937], ["N", 0.3293, 0.0027, 0.5921], ["N", 0.1662, 0.17, 0.5928], ["N", 0.3333, 0.5045, 0.5932], ["N", 0.5002, 0.8378, 0.5937], ["N", 0.4993, 0.3343, 0.5956], ["N", 0.6664, 0.6636, 0.5952], ["N", 0.8312, 0.0047, 0.5918], ["N", 0.6585, 0.1697, 0.5943], ["N", 0.8315, 0.5009, 0.5958], ["N", 0.9978, 0.8416, 0.5945], ["N", 0.9961, 0.3393, 0.5922], ["Ga", 0.1678, 0.6664, 0.5514], ["Ga", 0.3331, 0.0006, 0.5504], ["Ga", 0.1665, 0.1663, 0.5509], ["Ga", 0.3343, 0.5014, 0.5512], ["Ga", 0.4997, 0.8335, 0.5514], ["Ga", 0.5009, 0.334, 0.5525], ["Ga", 0.6666, 0.6655, 0.5522], ["Ga", 0.8333, 0.0003, 0.5505], ["Ga", 0.6652, 0.1678, 0.5516], ["Ga", 0.8325, 0.4994, 0.5526], ["Ga", 0.9987, 0.8344, 0.5515], ["Ga", 0.9995, 0.3347, 0.5506], ["N", 0.0, 0.5, 0.5375], ["N", 0.1667, 0.8333, 0.5375], ["N", 0.0, 0.0, 0.5375], ["N", 0.1667, 0.3333, 0.5375], ["N", 0.3333, 0.6667, 0.5375], ["N", 0.3333, 0.1667, 0.5375], ["N", 0.5, 0.5, 0.5375], ["N", 0.6667, 0.8333, 0.5375], ["N", 0.5, 0.0, 0.5375], ["N", 0.6667, 0.3333, 0.5375], ["N", 0.8333, 0.6667, 0.5375], ["N", 0.8333, 0.1667, 0.5375], ["Ga", 0.0, 0.5, 0.4951], ["Ga", 0.1667, 0.8333, 0.4951], ["Ga", 0.0, 0.0, 0.4951], ["Ga", 0.1667, 0.3333, 0.4951], ["Ga", 0.3333, 0.6667, 0.4951], ["Ga", 0.3333, 0.1667, 0.4951], ["Ga", 0.5, 0.5, 0.4951], ["Ga", 0.6667, 0.8333, 0.4951], ["Ga", 0.5, 0.0, 0.4951], ["Ga", 0.6667, 0.3333, 0.4951], ["Ga", 0.8333, 0.6667, 0.4951], ["Ga", 0.8333, 0.1667, 0.4951], ["N", 0.1667, 0.6667, 0.4813], ["N", 0.3333, 1.0, 0.4813], ["N", 0.1667, 0.1667, 0.4813], ["N", 0.3333, 0.5, 0.4813], ["N", 0.5, 0.8333, 0.4813], ["N", 0.5, 0.3333, 0.4813], ["N", 0.6667, 0.6667, 0.4813], ["N", 0.8333, 1.0, 0.4813], ["N", 0.6667, 0.1667, 0.4813], ["N", 0.8333, 0.5, 0.4813], ["N", 0.0, 0.8333, 0.4813], ["N", 1.0, 0.3333, 0.4813], ["Ga", 0.1667, 0.6667, 0.4389], ["Ga", 0.3333, 1.0, 0.4389], ["Ga", 0.1667, 0.1667, 0.4389], ["Ga", 0.3333, 0.5, 0.4389], ["Ga", 0.5, 0.8333, 0.4389], ["Ga", 0.5, 0.3333, 0.4389], ["Ga", 0.6667, 0.6667, 0.4389], ["Ga", 0.8333, 1.0, 0.4389], ["Ga", 0.6667, 0.1667, 0.4389], ["Ga", 0.8333, 0.5, 0.4389], ["Ga", 0.0, 0.8333, 0.4389], ["Ga", 1.0, 0.3333, 0.4389], ["N", 0.0, 0.5, 0.425], ["N", 0.1667, 0.8333, 0.425], ["N", 0.0, 0.0, 0.425], ["N", 0.1667, 0.3333, 0.425], ["N", 0.3333, 0.6667, 0.425], ["N", 0.3333, 0.1667, 0.425], ["N", 0.5, 0.5, 0.425], ["N", 0.6667, 0.8333, 0.425], ["N", 0.5, 0.0, 0.425], ["N", 0.6667, 0.3333, 0.425], ["N", 0.8333, 0.6667, 0.425], ["N", 0.8333, 0.1667, 0.425], ["Ga", 0.0, 0.5, 0.3826], ["Ga", 0.1667, 0.8333, 0.3826], ["Ga", 0.0, 0.0, 0.3826], ["Ga", 0.1667, 0.3333, 0.3826], ["Ga", 0.3333, 0.6667, 0.3826], ["Ga", 0.3333, 0.1667, 0.3826], ["Ga", 0.5, 0.5, 0.3826], ["Ga", 0.6667, 0.8333, 0.3826], ["Ga", 0.5, 0.0, 0.3826], ["Ga", 0.6667, 0.3333, 0.3826], ["Ga", 0.8333, 0.6667, 0.3826], ["Ga", 0.8333, 0.1667, 0.3826], ["N", 0.1667, 0.6667, 0.3688], ["N", 0.3333, 1.0, 0.3688], ["N", 0.1667, 0.1667, 0.3688], ["N", 0.3333, 0.5, 0.3688], ["N", 0.5, 0.8333, 0.3688], ["N", 0.5, 0.3333, 0.3688], ["N", 0.6667, 0.6667, 0.3688], ["N", 0.8333, 1.0, 0.3688], ["N", 0.6667, 0.1667, 0.3688], ["N", 0.8333, 0.5, 0.3688], ["N", 0.0, 0.8333, 0.3688], ["N", 1.0, 0.3333, 0.3688], ["H", 0.3333, 1.0, 0.3467], ["H", 0.1667, 0.1667, 0.3467], ["H", 0.3333, 0.5, 0.3467], ["H", 0.5, 0.8333, 0.3467], ["H", 0.6667, 0.6667, 0.3467], ["H", 0.6667, 0.1667, 0.3467], ["H", 0.8333, 0.5, 0.3467], ["H", 0.0, 0.8333, 0.3467], ["H", 1.0, 0.3333, 0.3467], ["Ga", 0.9988, 0.4941, 0.0022], ["Ga", 0.1621, 0.8273, 0.0004], ["Ga", 0.0015, 0.998, 0.0023], ["Ga", 0.163, 0.3289, 0.0028], ["Ga", 0.3295, 0.6656, 0.0], ["Ga", 0.331, 0.1645, 0.0036], ["Ga", 0.4921, 0.4979, 0.0001], ["Ga", 0.668, 0.8307, 0.9977], ["Ga", 0.5028, 0.0039, 0.9984], ["Ga", 0.6637, 0.342, 0.9986], ["Ga", 0.8343, 0.6697, 0.0006], ["Ga", 0.8309, 0.1663, 0.9986], ["N", 0.1654, 0.6632, 0.0155], ["N", 0.3322, 0.9956, 0.0133], ["N", 0.1661, 0.1652, 0.0168], ["N", 0.3293, 0.4998, 0.014], ["N", 0.5016, 0.8336, 0.0115], ["N", 0.498, 0.3351, 0.0143], ["N", 0.6617, 0.664, 0.0133], ["N", 0.8303, 0.9971, 0.0128], ["N", 0.667, 0.1746, 0.0128], ["N", 0.8324, 0.5007, 0.0129], ["N", 0.9996, 0.8312, 0.0152], ["N", 0.9956, 0.327, 0.015], ["Ga", 0.1669, 0.6664, 0.0568], ["Ga", 0.3333, 0.9985, 0.0561], ["Ga", 0.1664, 0.1664, 0.0578], ["Ga", 0.3331, 0.5003, 0.0564], ["Ga", 0.5007, 0.8336, 0.0552], ["Ga", 0.5007, 0.3342, 0.0566], ["Ga", 0.666, 0.6669, 0.0559], ["Ga", 0.8325, 0.9996, 0.0557], ["Ga", 0.6671, 0.1683, 0.0554], ["Ga", 0.8329, 0.4999, 0.056], ["Ga", 0.0004, 0.833, 0.0568], ["Ga", 0.999, 0.3319, 0.0568], ["N", 0.0, 0.5, 0.0701], ["N", 0.1667, 0.8333, 0.0701], ["N", 0.0, 0.0, 0.0701], ["N", 0.1667, 0.3333, 0.0701], ["N", 0.3333, 0.6667, 0.0701], ["N", 0.3333, 0.1667, 0.0701], ["N", 0.5, 0.5, 0.0701], ["N", 0.6667, 0.8333, 0.0701], ["N", 0.5, 0.0, 0.0701], ["N", 0.6667, 0.3333, 0.0701], ["N", 0.8333, 0.6667, 0.0701], ["N", 0.8333, 0.1667, 0.0701], ["Ga", 0.0, 0.5, 0.1125], ["Ga", 0.1667, 0.8333, 0.1125], ["Ga", 0.0, 0.0, 0.1125], ["Ga", 0.1667, 0.3333, 0.1125], ["Ga", 0.3333, 0.6667, 0.1125], ["Ga", 0.3333, 0.1667, 0.1125], ["Ga", 0.5, 0.5, 0.1125], ["Ga", 0.6667, 0.8333, 0.1125], ["Ga", 0.5, 0.0, 0.1125], ["Ga", 0.6667, 0.3333, 0.1125], ["Ga", 0.8333, 0.6667, 0.1125], ["Ga", 0.8333, 0.1667, 0.1125], ["N", 0.1667, 0.6667, 0.1264], ["N", 0.3333, 1.0, 0.1264], ["N", 0.1667, 0.1667, 0.1264], ["N", 0.3333, 0.5, 0.1264], ["N", 0.5, 0.8333, 0.1264], ["N", 0.5, 0.3333, 0.1264], ["N", 0.6667, 0.6667, 0.1264], ["N", 0.8333, 1.0, 0.1264], ["N", 0.6667, 0.1667, 0.1264], ["N", 0.8333, 0.5, 0.1264], ["N", 0.0, 0.8333, 0.1264], ["N", 1.0, 0.3333, 0.1264], ["Ga", 0.1667, 0.6667, 0.1687], ["Ga", 0.3333, 1.0, 0.1687], ["Ga", 0.1667, 0.1667, 0.1687], ["Ga", 0.3333, 0.5, 0.1687], ["Ga", 0.5, 0.8333, 0.1687], ["Ga", 0.5, 0.3333, 0.1687], ["Ga", 0.6667, 0.6667, 0.1687], ["Ga", 0.8333, 1.0, 0.1687], ["Ga", 0.6667, 0.1667, 0.1687], ["Ga", 0.8333, 0.5, 0.1687], ["Ga", 0.0, 0.8333, 0.1687], ["Ga", 1.0, 0.3333, 0.1687], ["N", 0.0, 0.5, 0.1826], ["N", 0.1667, 0.8333, 0.1826], ["N", 0.0, 0.0, 0.1826], ["N", 0.1667, 0.3333, 0.1826], ["N", 0.3333, 0.6667, 0.1826], ["N", 0.3333, 0.1667, 0.1826], ["N", 0.5, 0.5, 0.1826], ["N", 0.6667, 0.8333, 0.1826], ["N", 0.5, 0.0, 0.1826], ["N", 0.6667, 0.3333, 0.1826], ["N", 0.8333, 0.6667, 0.1826], ["N", 0.8333, 0.1667, 0.1826], ["Ga", 0.0, 0.5, 0.225], ["Ga", 0.1667, 0.8333, 0.225], ["Ga", 0.0, 0.0, 0.225], ["Ga", 0.1667, 0.3333, 0.225], ["Ga", 0.3333, 0.6667, 0.225], ["Ga", 0.3333, 0.1667, 0.225], ["Ga", 0.5, 0.5, 0.225], ["Ga", 0.6667, 0.8333, 0.225], ["Ga", 0.5, 0.0, 0.225], ["Ga", 0.6667, 0.3333, 0.225], ["Ga", 0.8333, 0.6667, 0.225], ["Ga", 0.8333, 0.1667, 0.225], ["N", 0.1667, 0.6667, 0.2388], ["N", 0.3333, 1.0, 0.2388], ["N", 0.1667, 0.1667, 0.2388], ["N", 0.3333, 0.5, 0.2388], ["N", 0.5, 0.8333, 0.2388], ["N", 0.5, 0.3333, 0.2388], ["N", 0.6667, 0.6667, 0.2388], ["N", 0.8333, 1.0, 0.2388], ["N", 0.6667, 0.1667, 0.2388], ["N", 0.8333, 0.5, 0.2388], ["N", 0.0, 0.8333, 0.2388], ["N", 1.0, 0.3333, 0.2388], ["H", 0.3333, 1.0, 0.2609], ["H", 0.1667, 0.1667, 0.2609], ["H", 0.3333, 0.5, 0.2609], ["H", 0.5, 0.8333, 0.2609], ["H", 0.6667, 0.6667, 0.2609], ["H", 0.6667, 0.1667, 0.2609], ["H", 0.8333, 0.5, 0.2609], ["H", 0.0, 0.8333, 0.2609], ["H", 1.0, 0.3333, 0.2609], ["O", 0.4381, 0.8331, 0.7112], ["Si", 0.3105, 0.8549, 0.7789], ["Tb", 0.5834, 0.8927, 0.8079], ["O", 0.1692, 0.8413, 0.6469], ["O", 0.5766, 0.2464, 0.8506], ["O", 0.2031, 0.7075, 0.7931], ["O", 0.422, 0.8201, 0.9079], ["O", 0.1718, 0.805, 0.8822], ["O", 0.4158, 0.5508, 0.8678], ["O", 0.011, 0.2544, 0.6895], ["O", 0.9669, 0.9879, 0.7567], ["Tb", 0.0868, 0.9477, 0.8982], ["O", 0.0807, 0.1781, 0.8578], ["Tb", 0.9171, 0.1029, 0.7253], ["O", 0.6721, 0.0633, 0.8492], ["O", 0.4251, 0.7539, 0.8353], ["O", 0.6337, 0.3828, 0.9578], ["O", 0.9047, 0.2319, 0.76], ["O", 0.3537, 0.9665, 0.8062], ["Tb", 0.4179, 0.622, 0.9202], ["Si", 0.6881, 0.3122, 0.6856], ["O", 0.4429, 0.9838, 0.6462], ["O", 0.0465, 0.0095, 0.964], ["O", 0.2997, 0.9935, 0.6946], ["Si", 0.3301, 0.8884, 0.8949], ["Tb", 0.4674, 0.3844, 0.8587], ["O", 0.6161, 0.3817, 0.7099], ["Tb", 0.1754, 0.7987, 0.8359], ["O", 0.972, 0.3862, 0.8879], ["Tb", 0.2288, 0.2411, 0.6811], ["O", 0.4705, 0.4972, 0.9593], ["O", 0.1166, 0.6255, 0.9164], ["O", 0.5291, 0.4384, 0.8113], ["Tb", 0.5685, 0.902, 0.6739], ["O", 0.197, 0.5962, 0.8616], ["O", 0.0526, 0.0385, 0.7003], ["Si", 0.4165, 0.575, 0.6688], ["Tb", 0.4834, 0.1687, 0.9334], ["O", 0.8569, 0.1109, 0.9019], ["O", 0.0674, 0.6932, 0.6954], ["O", 0.52, 0.4791, 0.7519], ["O", 0.6129, 0.1408, 0.9005], ["O", 0.9626, 0.6664, 0.8208], ["O", 0.8252, 0.0362, 0.7997], ["Si", 0.824, 0.1884, 0.7903], ["O", 0.0266, 0.4861, 0.9629], ["O", 0.3198, 0.2058, 0.8353], ["O", 0.4561, 0.8611, 0.7683], ["O", 0.1124, 0.9611, 0.8504], ["Tb", 0.9037, 0.2069, 0.8582], ["O", 0.154, 0.1576, 0.9178], ["Si", 0.3098, 0.9902, 0.6604], ["O", 0.3043, 0.9916, 0.9162], ["Tb", 0.0073, 0.2751, 0.9283], ["Tb", 0.6782, 0.0112, 0.9287], ["O", 0.5439, 0.675, 0.6904], ["O", 0.2569, 0.4856, 0.8173], ["O", 0.619, 0.1483, 0.6947], ["Tb", 0.4644, 0.0235, 0.7281], ["O", 0.4929, 0.3611, 0.9105], ["O", 0.1405, 0.773, 0.9624], ["Si", 0.4885, 0.335, 0.7341], ["Tb", 0.8393, 0.5573, 0.7318], ["Tb", 0.087, 0.4934, 0.7064], ["O", 0.9879, 0.7446, 0.7643], ["O", 0.9896, 0.5046, 0.7459], ["O", 0.869, 0.8305, 0.8041], ["O", 0.3007, 0.6539, 0.9592], ["O", 0.4129, 0.9803, 0.8658], ["O", 0.8981, 0.7002, 0.6493], ["O", 0.8766, 0.8505, 0.9138], ["O", 0.5696, 0.6873, 0.7839], ["O", 0.3852, 0.6807, 0.6482], ["O", 0.0897, 0.0934, 0.8046], ["O", 0.9806, 0.0546, 0.6472], ["Si", 0.1731, 0.1557, 0.952], ["O", 0.1568, 0.2879, 0.9638], ["Si", 0.9405, 0.9857, 0.7905], ["O", 0.323, 0.1768, 0.9633], ["O", 0.657, 0.1308, 0.7912], ["Si", 0.9003, 0.7052, 0.7937], ["Si", 0.5746, 0.1119, 0.866], ["O", 0.8338, 0.1628, 0.9592], ["Tb", 0.4929, 0.1974, 0.8042], ["O", 0.7474, 0.5781, 0.7807], ["Si", 0.976, 0.2004, 0.656], ["Si", 0.5855, 0.5494, 0.7845], ["Tb", 0.8361, 0.8494, 0.6776], ["Si", 0.5695, 0.463, 0.9382], ["O", 0.5328, 0.0368, 0.9596], ["O", 0.7485, 0.9579, 0.7014], ["O", 0.5019, 0.2297, 0.7568], ["Tb", 0.106, 0.4819, 0.782], ["O", 0.6545, 0.333, 0.6522], ["O", 0.1282, 0.3166, 0.6427], ["O", 0.6472, 0.6161, 0.921], ["O", 0.848, 0.4127, 0.6953], ["O", 0.8662, 0.7439, 0.7124], ["Tb", 0.0818, 0.8929, 0.7276], ["Si", 0.1505, 0.113, 0.8374], ["Si", 0.1224, 0.5226, 0.8919], ["O", 0.9188, 0.306, 0.8137], ["O", 0.4467, 0.4711, 0.6483], ["Si", 0.1456, 0.6388, 0.9506], ["O", 0.2983, 0.1222, 0.6467], ["O", 0.2668, 0.921, 0.7528], ["Tb", 0.4509, 0.6712, 0.7366], ["O", 0.2395, 0.5283, 0.7443], ["O", 0.3407, 0.2657, 0.7191], ["O", 0.0378, 0.5571, 0.647], ["O", 0.6895, 0.8448, 0.6446], ["O", 0.8342, 0.1875, 0.6442], ["Si", 0.7734, 0.7572, 0.9383], ["O", 0.2124, 0.465, 0.9096], ["Si", 0.0322, 0.6873, 0.6616], ["O", 0.8275, 0.6902, 0.962], ["O", 0.2826, 0.4751, 0.6887], ["O", 0.68, 0.8239, 0.9544], ["Si", 0.3297, 0.591, 0.8434]]}, "structure_after_r2scan": {"lattice_angstrom": [[9.567, 5.524, 0.0], [-9.567, 5.524, 0.0], [0.0, 0.0, 46.176]], "sites_fractional": [["Ga", 0.0055, 0.505, 0.6082], ["Ga", 0.1672, 0.8362, 0.6043], ["Ga", 0.9985, 0.0111, 0.6078], ["Ga", 0.1671, 0.3381, 0.604], ["Ga", 0.3413, 0.67, 0.6091], ["Ga", 0.3317, 0.1672, 0.6067], ["Ga", 0.4975, 0.4981, 0.6089], ["Ga", 0.6714, 0.8363, 0.606], ["Ga", 0.4947, 0.0007, 0.6059], ["Ga", 0.6671, 0.3346, 0.6121], ["Ga", 0.8396, 0.6699, 0.6094], ["Ga", 0.8296, 0.1693, 0.6049], ["N", 0.1741, 0.6716, 0.5937], ["N", 0.3312, 0.0023, 0.592], ["N", 0.1684, 0.1695, 0.5928], ["N", 0.3357, 0.504, 0.593], ["N", 0.5026, 0.8376, 0.5935], ["N", 0.5015, 0.3333, 0.5953], ["N", 0.6691, 0.6635, 0.595], ["N", 0.8346, 0.0054, 0.5917], ["N", 0.6617, 0.1692, 0.5943], ["N", 0.8343, 0.5009, 0.5956], ["N", 0.0001, 0.8411, 0.5944], ["N", 0.9985, 0.339, 0.5923], ["Ga", 0.1682, 0.6665, 0.5515], ["Ga", 0.3333, 0.0007, 0.5504], ["Ga", 0.1667, 0.1663, 0.551], ["Ga", 0.3344, 0.5014, 0.5512], ["Ga", 0.5, 0.8335, 0.5515], ["Ga", 0.5011, 0.3338, 0.5525], ["Ga", 0.6671, 0.6654, 0.5522], ["Ga", 0.8338, 0.0006, 0.5505], ["Ga", 0.6657, 0.1678, 0.5517], ["Ga", 0.8329, 0.4996, 0.5526], ["Ga", 0.9989, 0.8344, 0.5516], ["Ga", 0.9996, 0.3346, 0.5507], ["N", 0.0, 0.5, 0.5375], ["N", 0.1667, 0.8333, 0.5375], ["N", 0.0, 0.0, 0.5375], ["N", 0.1667, 0.3333, 0.5375], ["N", 0.3333, 0.6667, 0.5375], ["N", 0.3333, 0.1667, 0.5375], ["N", 0.5, 0.5, 0.5375], ["N", 0.6667, 0.8333, 0.5375], ["N", 0.5, 0.0, 0.5375], ["N", 0.6667, 0.3333, 0.5375], ["N", 0.8333, 0.6667, 0.5375], ["N", 0.8333, 0.1667, 0.5375], ["Ga", 0.0, 0.5, 0.4951], ["Ga", 0.1667, 0.8333, 0.4951], ["Ga", 0.0, 0.0, 0.4951], ["Ga", 0.1667, 0.3333, 0.4951], ["Ga", 0.3333, 0.6667, 0.4951], ["Ga", 0.3333, 0.1667, 0.4951], ["Ga", 0.5, 0.5, 0.4951], ["Ga", 0.6667, 0.8333, 0.4951], ["Ga", 0.5, 0.0, 0.4951], ["Ga", 0.6667, 0.3333, 0.4951], ["Ga", 0.8333, 0.6667, 0.4951], ["Ga", 0.8333, 0.1667, 0.4951], ["N", 0.1667, 0.6667, 0.4813], ["N", 0.3333, 1.0, 0.4813], ["N", 0.1667, 0.1667, 0.4813], ["N", 0.3333, 0.5, 0.4813], ["N", 0.5, 0.8333, 0.4813], ["N", 0.5, 0.3333, 0.4813], ["N", 0.6667, 0.6667, 0.4813], ["N", 0.8333, 1.0, 0.4813], ["N", 0.6667, 0.1667, 0.4813], ["N", 0.8333, 0.5, 0.4813], ["N", 0.0, 0.8333, 0.4813], ["N", 1.0, 0.3333, 0.4813], ["Ga", 0.1667, 0.6667, 0.4389], ["Ga", 0.3333, 1.0, 0.4389], ["Ga", 0.1667, 0.1667, 0.4389], ["Ga", 0.3333, 0.5, 0.4389], ["Ga", 0.5, 0.8333, 0.4389], ["Ga", 0.5, 0.3333, 0.4389], ["Ga", 0.6667, 0.6667, 0.4389], ["Ga", 0.8333, 1.0, 0.4389], ["Ga", 0.6667, 0.1667, 0.4389], ["Ga", 0.8333, 0.5, 0.4389], ["Ga", 0.0, 0.8333, 0.4389], ["Ga", 1.0, 0.3333, 0.4389], ["N", 0.0, 0.5, 0.425], ["N", 0.1667, 0.8333, 0.425], ["N", 0.0, 0.0, 0.425], ["N", 0.1667, 0.3333, 0.425], ["N", 0.3333, 0.6667, 0.425], ["N", 0.3333, 0.1667, 0.425], ["N", 0.5, 0.5, 0.425], ["N", 0.6667, 0.8333, 0.425], ["N", 0.5, 0.0, 0.425], ["N", 0.6667, 0.3333, 0.425], ["N", 0.8333, 0.6667, 0.425], ["N", 0.8333, 0.1667, 0.425], ["Ga", 0.0, 0.5, 0.3826], ["Ga", 0.1667, 0.8333, 0.3826], ["Ga", 0.0, 0.0, 0.3826], ["Ga", 0.1667, 0.3333, 0.3826], ["Ga", 0.3333, 0.6667, 0.3826], ["Ga", 0.3333, 0.1667, 0.3826], ["Ga", 0.5, 0.5, 0.3826], ["Ga", 0.6667, 0.8333, 0.3826], ["Ga", 0.5, 0.0, 0.3826], ["Ga", 0.6667, 0.3333, 0.3826], ["Ga", 0.8333, 0.6667, 0.3826], ["Ga", 0.8333, 0.1667, 0.3826], ["N", 0.1667, 0.6667, 0.3688], ["N", 0.3333, 1.0, 0.3688], ["N", 0.1667, 0.1667, 0.3688], ["N", 0.3333, 0.5, 0.3688], ["N", 0.5, 0.8333, 0.3688], ["N", 0.5, 0.3333, 0.3688], ["N", 0.6667, 0.6667, 0.3688], ["N", 0.8333, 1.0, 0.3688], ["N", 0.6667, 0.1667, 0.3688], ["N", 0.8333, 0.5, 0.3688], ["N", 0.0, 0.8333, 0.3688], ["N", 1.0, 0.3333, 0.3688], ["H", 0.3333, 1.0, 0.3467], ["H", 0.1667, 0.1667, 0.3467], ["H", 0.3333, 0.5, 0.3467], ["H", 0.5, 0.8333, 0.3467], ["H", 0.6667, 0.6667, 0.3467], ["H", 0.6667, 0.1667, 0.3467], ["H", 0.8333, 0.5, 0.3467], ["H", 0.0, 0.8333, 0.3467], ["H", 1.0, 0.3333, 0.3467], ["Ga", 0.9986, 0.4923, 0.0023], ["Ga", 0.1623, 0.8249, 0.9996], ["Ga", 0.0016, 0.9965, 0.0026], ["Ga", 0.1633, 0.3268, 0.0026], ["Ga", 0.3292, 0.6628, 0.9997], ["Ga", 0.3311, 0.1626, 0.0034], ["Ga", 0.4928, 0.496, 0.9998], ["Ga", 0.6692, 0.8285, 0.9977], ["Ga", 0.5025, 0.0018, 0.9985], ["Ga", 0.6644, 0.3404, 0.9985], ["Ga", 0.8351, 0.6679, 0.0006], ["Ga", 0.8303, 0.164, 0.9987], ["N", 0.1659, 0.6617, 0.0154], ["N", 0.3317, 0.9935, 0.0133], ["N", 0.1668, 0.1637, 0.0169], ["N", 0.33, 0.498, 0.014], ["N", 0.5018, 0.8311, 0.0114], ["N", 0.4982, 0.3333, 0.0142], ["N", 0.6626, 0.6621, 0.0133], ["N", 0.8304, 0.9953, 0.0131], ["N", 0.6669, 0.173, 0.0129], ["N", 0.8327, 0.4993, 0.0132], ["N", 0.0008, 0.8295, 0.0151], ["N", 0.9961, 0.3251, 0.015], ["Ga", 0.167, 0.6665, 0.0567], ["Ga", 0.333, 0.9981, 0.0559], ["Ga", 0.1666, 0.1663, 0.0578], ["Ga", 0.3331, 0.5002, 0.0563], ["Ga", 0.5007, 0.8332, 0.0551], ["Ga", 0.5006, 0.334, 0.0564], ["Ga", 0.6661, 0.6667, 0.0558], ["Ga", 0.8324, 0.9994, 0.0557], ["Ga", 0.6671, 0.1683, 0.0554], ["Ga", 0.8328, 0.4997, 0.056], ["Ga", 0.0007, 0.8327, 0.0566], ["Ga", 0.999, 0.3317, 0.0567], ["N", 0.0, 0.5, 0.0701], ["N", 0.1667, 0.8333, 0.0701], ["N", 0.0, 0.0, 0.0701], ["N", 0.1667, 0.3333, 0.0701], ["N", 0.3333, 0.6667, 0.0701], ["N", 0.3333, 0.1667, 0.0701], ["N", 0.5, 0.5, 0.0701], ["N", 0.6667, 0.8333, 0.0701], ["N", 0.5, 0.0, 0.0701], ["N", 0.6667, 0.3333, 0.0701], ["N", 0.8333, 0.6667, 0.0701], ["N", 0.8333, 0.1667, 0.0701], ["Ga", 0.0, 0.5, 0.1125], ["Ga", 0.1667, 0.8333, 0.1125], ["Ga", 0.0, 0.0, 0.1125], ["Ga", 0.1667, 0.3333, 0.1125], ["Ga", 0.3333, 0.6667, 0.1125], ["Ga", 0.3333, 0.1667, 0.1125], ["Ga", 0.5, 0.5, 0.1125], ["Ga", 0.6667, 0.8333, 0.1125], ["Ga", 0.5, 0.0, 0.1125], ["Ga", 0.6667, 0.3333, 0.1125], ["Ga", 0.8333, 0.6667, 0.1125], ["Ga", 0.8333, 0.1667, 0.1125], ["N", 0.1667, 0.6667, 0.1264], ["N", 0.3333, 1.0, 0.1264], ["N", 0.1667, 0.1667, 0.1264], ["N", 0.3333, 0.5, 0.1264], ["N", 0.5, 0.8333, 0.1264], ["N", 0.5, 0.3333, 0.1264], ["N", 0.6667, 0.6667, 0.1264], ["N", 0.8333, 1.0, 0.1264], ["N", 0.6667, 0.1667, 0.1264], ["N", 0.8333, 0.5, 0.1264], ["N", 0.0, 0.8333, 0.1264], ["N", 1.0, 0.3333, 0.1264], ["Ga", 0.1667, 0.6667, 0.1687], ["Ga", 0.3333, 1.0, 0.1687], ["Ga", 0.1667, 0.1667, 0.1687], ["Ga", 0.3333, 0.5, 0.1687], ["Ga", 0.5, 0.8333, 0.1687], ["Ga", 0.5, 0.3333, 0.1687], ["Ga", 0.6667, 0.6667, 0.1687], ["Ga", 0.8333, 1.0, 0.1687], ["Ga", 0.6667, 0.1667, 0.1687], ["Ga", 0.8333, 0.5, 0.1687], ["Ga", 0.0, 0.8333, 0.1687], ["Ga", 1.0, 0.3333, 0.1687], ["N", 0.0, 0.5, 0.1826], ["N", 0.1667, 0.8333, 0.1826], ["N", 0.0, 0.0, 0.1826], ["N", 0.1667, 0.3333, 0.1826], ["N", 0.3333, 0.6667, 0.1826], ["N", 0.3333, 0.1667, 0.1826], ["N", 0.5, 0.5, 0.1826], ["N", 0.6667, 0.8333, 0.1826], ["N", 0.5, 0.0, 0.1826], ["N", 0.6667, 0.3333, 0.1826], ["N", 0.8333, 0.6667, 0.1826], ["N", 0.8333, 0.1667, 0.1826], ["Ga", 0.0, 0.5, 0.225], ["Ga", 0.1667, 0.8333, 0.225], ["Ga", 0.0, 0.0, 0.225], ["Ga", 0.1667, 0.3333, 0.225], ["Ga", 0.3333, 0.6667, 0.225], ["Ga", 0.3333, 0.1667, 0.225], ["Ga", 0.5, 0.5, 0.225], ["Ga", 0.6667, 0.8333, 0.225], ["Ga", 0.5, 0.0, 0.225], ["Ga", 0.6667, 0.3333, 0.225], ["Ga", 0.8333, 0.6667, 0.225], ["Ga", 0.8333, 0.1667, 0.225], ["N", 0.1667, 0.6667, 0.2388], ["N", 0.3333, 1.0, 0.2388], ["N", 0.1667, 0.1667, 0.2388], ["N", 0.3333, 0.5, 0.2388], ["N", 0.5, 0.8333, 0.2388], ["N", 0.5, 0.3333, 0.2388], ["N", 0.6667, 0.6667, 0.2388], ["N", 0.8333, 1.0, 0.2388], ["N", 0.6667, 0.1667, 0.2388], ["N", 0.8333, 0.5, 0.2388], ["N", 0.0, 0.8333, 0.2388], ["N", 1.0, 0.3333, 0.2388], ["H", 0.3333, 1.0, 0.2609], ["H", 0.1667, 0.1667, 0.2609], ["H", 0.3333, 0.5, 0.2609], ["H", 0.5, 0.8333, 0.2609], ["H", 0.6667, 0.6667, 0.2609], ["H", 0.6667, 0.1667, 0.2609], ["H", 0.8333, 0.5, 0.2609], ["H", 0.0, 0.8333, 0.2609], ["H", 1.0, 0.3333, 0.2609], ["O", 0.4386, 0.8249, 0.7093], ["Si", 0.3203, 0.8462, 0.7778], ["Tb", 0.5836, 0.8843, 0.8075], ["O", 0.1731, 0.8417, 0.6467], ["O", 0.5776, 0.2339, 0.8503], ["O", 0.2117, 0.6981, 0.7911], ["O", 0.4165, 0.8154, 0.9091], ["O", 0.1672, 0.7961, 0.8831], ["O", 0.4202, 0.5448, 0.8683], ["O", 0.0206, 0.2536, 0.6896], ["O", 0.9666, 0.9748, 0.7564], ["Tb", 0.0847, 0.9536, 0.8933], ["O", 0.0719, 0.1274, 0.86], ["Tb", 0.9272, 0.1019, 0.7257], ["O", 0.6706, 0.049, 0.8489], ["O", 0.4206, 0.7407, 0.8346], ["O", 0.6359, 0.3804, 0.9579], ["O", 0.9242, 0.2315, 0.7619], ["O", 0.3757, 0.955, 0.8058], ["Tb", 0.4175, 0.615, 0.9196], ["Si", 0.6937, 0.3092, 0.6848], ["O", 0.4464, 0.9831, 0.6457], ["O", 0.0429, 0.0059, 0.9643], ["O", 0.3071, 0.9937, 0.6944], ["Si", 0.3251, 0.8834, 0.8953], ["Tb", 0.4772, 0.3808, 0.858], ["O", 0.6183, 0.3752, 0.7085], ["Tb", 0.1919, 0.7827, 0.8361], ["O", 0.9739, 0.3703, 0.8865], ["Tb", 0.2369, 0.2396, 0.6814], ["O", 0.4719, 0.4935, 0.9592], ["O", 0.1114, 0.6093, 0.9161], ["O", 0.5372, 0.4321, 0.8108], ["Tb", 0.5773, 0.907, 0.673], ["O", 0.2004, 0.5872, 0.8621], ["O", 0.0576, 0.0341, 0.7002], ["Si", 0.4281, 0.5767, 0.6683], ["Tb", 0.4846, 0.1652, 0.9329], ["O", 0.8546, 0.0968, 0.9023], ["O", 0.0763, 0.6939, 0.695], ["O", 0.5369, 0.4781, 0.7514], ["O", 0.611, 0.129, 0.9001], ["O", 0.975, 0.6544, 0.8206], ["O", 0.8293, 0.0258, 0.8], ["Si", 0.8334, 0.1806, 0.791], ["O", 0.0227, 0.4817, 0.9632], ["O", 0.3245, 0.2025, 0.8345], ["O", 0.4644, 0.8517, 0.766], ["O", 0.1304, 0.9446, 0.8447], ["Tb", 0.9053, 0.1837, 0.8582], ["O", 0.1505, 0.1539, 0.9179], ["Si", 0.3144, 0.9897, 0.6603], ["O", 0.3029, 0.9971, 0.9139], ["Tb", 0.0044, 0.2651, 0.9285], ["Tb", 0.6736, 0.9995, 0.929], ["O", 0.5595, 0.6776, 0.6891], ["O", 0.2563, 0.4683, 0.8187], ["O", 0.6255, 0.1445, 0.6933], ["Tb", 0.4724, 0.0187, 0.7276], ["O", 0.4966, 0.3592, 0.9104], ["O", 0.145, 0.7696, 0.9617], ["Si", 0.4965, 0.3314, 0.7338], ["Tb", 0.8404, 0.5482, 0.7328], ["Tb", 0.0963, 0.4942, 0.7058], ["O", 0.997, 0.7384, 0.7644], ["O", 0.9955, 0.4978, 0.7453], ["O", 0.8835, 0.8254, 0.8052], ["O", 0.2974, 0.6437, 0.9591], ["O", 0.4114, 0.9666, 0.8655], ["O", 0.9023, 0.698, 0.6492], ["O", 0.8794, 0.846, 0.9131], ["O", 0.5783, 0.6821, 0.7842], ["O", 0.3939, 0.6806, 0.6477], ["O", 0.0946, 0.0944, 0.8033], ["O", 0.9866, 0.0535, 0.6473], ["Si", 0.1714, 0.1496, 0.9519], ["O", 0.157, 0.2832, 0.964], ["Si", 0.9453, 0.9769, 0.7903], ["O", 0.3211, 0.1699, 0.9631], ["O", 0.6672, 0.1257, 0.7898], ["Si", 0.9135, 0.6993, 0.7943], ["Si", 0.5733, 0.0985, 0.8657], ["O", 0.8289, 0.1558, 0.9594], ["Tb", 0.5019, 0.1895, 0.8035], ["O", 0.7583, 0.5742, 0.7816], ["Si", 0.9829, 0.199, 0.6561], ["Si", 0.5968, 0.5458, 0.7846], ["Tb", 0.8351, 0.8415, 0.6785], ["Si", 0.5721, 0.4603, 0.9381], ["O", 0.5297, 0.0313, 0.9599], ["O", 0.7532, 0.9577, 0.7024], ["O", 0.5132, 0.2266, 0.7559], ["Tb", 0.111, 0.4698, 0.7815], ["O", 0.6592, 0.3309, 0.6515], ["O", 0.1336, 0.3174, 0.6427], ["O", 0.6505, 0.6135, 0.9213], ["O", 0.8531, 0.4095, 0.6948], ["O", 0.871, 0.7348, 0.7125], ["Tb", 0.0881, 0.886, 0.7273], ["Si", 0.1576, 0.0963, 0.8352], ["Si", 0.1211, 0.5094, 0.8917], ["O", 0.9224, 0.2939, 0.8154], ["O", 0.4547, 0.4709, 0.6477], ["Si", 0.1439, 0.6317, 0.9502], ["O", 0.3032, 0.122, 0.6467], ["O", 0.2764, 0.9195, 0.7532], ["Tb", 0.4588, 0.6667, 0.7354], ["O", 0.2468, 0.5223, 0.7439], ["O", 0.3453, 0.2641, 0.7203], ["O", 0.0429, 0.557, 0.6467], ["O", 0.6977, 0.8471, 0.644], ["O", 0.8397, 0.1847, 0.6446], ["Si", 0.7788, 0.7543, 0.9382], ["O", 0.2124, 0.4532, 0.9093], ["Si", 0.0373, 0.6868, 0.6614], ["O", 0.8328, 0.6871, 0.9618], ["O", 0.2974, 0.4781, 0.689], ["O", 0.6852, 0.8199, 0.9549], ["Si", 0.331, 0.5788, 0.8438]]}, "definitions": "The barrier for holes is the channel's valence edge less the insulator's, and that for electrons is the insulator's conduction edge less the channel's. By our own rule, the glass's valence edge passes over one filled level for every 20 anions, which in oxides usually puts it 0.2 to 0.7 eV under the highest, and with nitrogen can put it further. Its conduction edge passes over up to as many empty levels that are spread over fewer than ten atoms.", "run_times": ["r²SCAN and HSE06 on the channel's crystal in our DFT code (4 atoms): 11 s on 16 vCPUs (Intel Xeon).", "melt, quench and vibrations of the glass with PET-MAD, 6 runs (110 atoms): 1,655 to 3,302 s each on 4 vCPUs (AMD EPYC).", "r²SCAN relaxation of the glass in our DFT code, 6 runs (110 atoms): 213 to 869 s each on 16 vCPUs (AMD EPYC, Intel Xeon).", "levels of the glass in our DFT code, once with HSE06 and twice with dielectric-dependent PBE0, 6 runs (110 atoms): 219 to 631 s each on 16 vCPUs (AMD EPYC, Intel Xeon).", "melt and quench of the insulator on the channel with PET-MAD, 10 runs (287 atoms): 1,121 to 1,557 s each on 16 vCPUs (AMD EPYC, Intel Xeon).", "r²SCAN relaxation of the stack in our DFT code, 10 runs (377 atoms): 394 to 1,197 s each on 16 vCPUs (Intel Xeon)."]}